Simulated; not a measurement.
{"formula": "Tb3CuSiSe7", "space_group": "P6_3", "property": "self-trapping of a carrier as a small polaron", "of": {"carrier": "electron"}, "method": {"name": "r²SCAN supercell at one k-point, searched from several distortions in PBEsol, with the carrier's self-interaction avoided by taking its energy from an orbital of the distorted, neutral cell and its forces from a run with a twentieth of it", "program": "VASP 6.6.1, with our DFT code for the permittivities", "known_error": "In 34 cases in oxides and halides, of which only three were free holes, it agreed with measurement on whether a carrier traps itself."}, "notes": ["A starting distortion around a single atom was calculated for Tb, and for no other element. The 4f shell of Tb is frozen, so the electron can't go into it here. If it does in the real crystal, it is trapped more deeply.", "Only a few of the crystal's bonds and sites were distorted, so a trap elsewhere isn't ruled out.", "The remaining notes are on the crystal's structure and ground state.", "Tb is calculated as trivalent, with its 4f electrons held in the core, so their moment and levels are left out. Its PAW file is pslibrary's, regenerated with an added f projector that was set by agreement with VASP.", "r²SCAN puts Cu's and Ag's filled d levels too high, so such a compound's gap is typically 0.6 to 1.1 eV too narrow, and can close."], "structure": {"cell": {"a": 10.329, "c": 6.017}, "sites": [["Tb", "6c", 0.1328, 0.3562, 0], ["Cu", "2a", 0, 0, 0.452], ["Si", "2b", "1/3", "2/3", 0.5903], ["Se", "2b", "1/3", "2/3", 0.2162], ["Se", "6c", 0.0985, 0.2595, 0.468], ["Se", "6c", 0.1017, 0.5794, 0.7425]], "relaxed_in": "r²SCAN", "starting_structure": "a calculated one from the Materials Project"}, "values": {"trapping_energy_eV": 0.0}, "ground_state": {"method": "r²SCAN", "program": "our DFT code", "energy_above_hull_meV_per_atom": 0, "magnetic_order_without_4f_moments": "none"}, "notes_on_the_results": {"notes": ["The supercell has 48 atoms, and its images lie 10.3 Å apart. In that cell, at one mean-value k-point, away from Γ, VASP relaxed one starting distortion with PBEsol, in which it never bound the electron, and then that one with r²SCAN. In r²SCAN, at that k-point, the undistorted cell's lowest empty orbital is 83% on Tb and 15% on Se, counting only what lies within spheres about the atoms, which would miss much of it if it is s-like.", "No self-trapped electron was found. From the likeliest starting structure it spread too far to count as localised in both functionals, even when the forces that it exerts on the atoms were artificially increased. So the trapping energy is given as 0. A large polaron, wider than the cell, isn't ruled out."]}, "run_times": {"this_property": ["Our DFT code, r²SCAN single point (24 atoms, 36 k-points): 37 s on 4 vCPUs (Intel Xeon).", "Our DFT code, r²SCAN DFPT Γ-point phonons, permittivity and Born charges with their ground state (24 atoms, 45 k-points, 288-point k-mesh for the field's response in a reduced basis): 69 min on 16 vCPUs (AMD EPYC).", "pydefect, finite-size charge corrections: 4 s on 4 vCPUs (AMD EPYC)."]}}